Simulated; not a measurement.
{"series": "The resistance of the Σ5 (740)/(810)[001] asymmetric tilt boundary in cubic conductors", "what_changes": "the conductor, and with it any crystal structure and the boundary's lowest form, such as which element lies on its plane", "about": "These values are gathered from the members' own records, and the series may have further members that aren't given here. A pair of members is compared in the methods that have both. The methods disagree on it if two put it in opposite orders, each by more than any stated margin, and it's otherwise too close to tell if one is within that margin. Signs are counted likewise. A percentage is null where the mean size is within the margin. Agreement between methods doesn't show that they're right.", "quantities": [{"quantity": "the specific resistance at 300 K, in fΩ m²", "methods_and_checks": ["Landauer transmission from plane-wave DFT, in r²SCAN, PBEsol and LAK (the meta-GGA of Lebeda, Aschebrock and Kümmel), across one flat, ordered boundary that r²SCAN relaxed from potentials' proposals. The resistance leaves out the perfect crystals' ballistic one. This method missed its lab check. As a share of what measured polycrystals show for each boundary crossed, which is itself uncertain by up to twofold, the median resistance of clean coincidence boundaries was about 90% in Al, 20% in Cu and 20% in Ni. Against less certain measurements it was about 50% in Au and 80% in Mo. Aluminium's coherent twin resisted 9 times as much as in its one measurement, in each of two programs. Earlier studies by this method missed too, as real boundaries in bulk metals resisted more than the calculated ones."], "members": [{"member": "Cu (fcc)", "r²SCAN": 0.196, "PBEsol": 0.195, "LAK": 0.2}, {"member": "Al (fcc)", "r²SCAN": 0.394, "PBEsol": 0.357, "LAK": 0.402}, {"member": "Rh (fcc)", "note": "In the transmission's longer slab r²SCAN leaves a force of 0.11 eV/Å on a relaxed atom.", "r²SCAN": 0.452, "PBEsol": 0.466, "LAK": 0.434}], "agreement": {"margin": 0.02, "all methods": {"on_each_member's_sign": {"agree": 3, "disagree": 0}, "on_each_pair's_order": {"agree": 3, "disagree": 0}}, "PBEsol against r²SCAN": {"on_each_member's_sign": {"agree": 3, "disagree": 0}, "on_each_pair's_order": {"agree": 3, "disagree": 0}, "mean_difference": -0.008, "mean_absolute_difference_as_percent_of_the_mean_size": 5.0, "mean_absolute_difference_in_changes_between_members_as_percent_of_their_mean_size": 19.9}, "LAK against r²SCAN": {"on_each_member's_sign": {"agree": 3, "disagree": 0}, "on_each_pair's_order": {"agree": 3, "disagree": 0}, "mean_difference": -0.002, "mean_absolute_difference_as_percent_of_the_mean_size": 2.9, "mean_absolute_difference_in_changes_between_members_as_percent_of_their_mean_size": 10.2}}}]}